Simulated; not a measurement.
{"formula": "Sr3MnSnO7", "space_group": "I4mm", "property": "relaxed structure and formation energy", "method": {"name": "r²SCAN+U (U = 1.7 eV on Mn)", "program": "dft", "known_error": "On oxides and halides with a U in our tests, it missed measured formation enthalpies by 0.03 eV per atom and volumes by 1% on average. Its competing phases and elements may have used any of our builds. Put on one zero, their energies agreed within 0.13 meV per atom in nine of ten, but about one magnetic run in fifty ended in another state."}, "notes": ["A learned potential took the relaxation's first steps, and DFT finished it. No distortion of lower symmetry was looked for, except any that an order of spins or orbitals brings, so the crystal may be unstable against one.", "The values with spin–orbit coupling rest on a further run, with no atom moved and the spins started along c. All the others leave it out.", "The hull is built from a list of measured and predicted phases of these elements, in the same method. Most of those were relaxed by a learned potential and then loosely by DFT, which in a few left the potential's cell as it was.", "The energies of the metals with a U, and of O₂, F₂ and Cl₂, each have a shift that is fitted to measured formation enthalpies.", "A label such as Sr1 counts that element's sites, in the structure's order.", "The formation energy is relative to fcc Sr (ferromagnetic in r²SCAN, unlike the real metal; the moments lower that metal by about 8 meV per Sr atom), Mn's fitted energy, grey Sn and O₂'s fitted energy.", "Our list of phases has no other structure of this formula, so none was compared.", "Its gap is called direct or indirect in the zone of the magnetic cell, which is twice as large as the crystal's primitive cell and folds its bands.", "In our tests on oxides, the gap in r²SCAN with a U missed measured ones by 0.5 eV on average, and was about as often too wide as too narrow.", "r²SCAN+U can choose the wrong magnetic order, or give one to a crystal that really has none."], "structure": {"cell": {"a": 3.942, "c": 20.384}, "sites": [["Sr", "2a", 0, 0, 0], ["Sr", "2a", 0, 0, 0.1751], ["Sr", "2a", 0, 0, 0.3698], ["Mn", "2a", 0, 0, 0.5825], ["Sn", "2a", 0, 0, 0.7781], ["O", "2a", 0, 0, 0.4907], ["O", "2a", 0, 0, 0.6758], ["O", "2a", 0, 0, 0.8802], ["O", "4b", 0, 0.5, 0.0842], ["O", "4b", 0, 0.5, 0.277]], "relaxed_in": "r²SCAN+U (U = 1.7 eV on Mn)", "before_relaxation": {"source": "a calculated one, made by putting other elements into a structure from the Materials Project or the Crystallography Open Database and relaxing it with the learned potential PET-OMat", "space_group": "I4mm", "cell": {"a": 4.021, "c": 20.519}, "sites": [["Sr", "2a", 0, 0, 0], ["Sr", "2a", 0, 0, 0.1733], ["Sr", "2a", 0, 0, 0.3686], ["Mn", "2a", 0, 0, 0.5813], ["Sn", "2a", 0, 0, 0.778], ["O", "2a", 0, 0, 0.4886], ["O", "2a", 0, 0, 0.6763], ["O", "2a", 0, 0, 0.8803], ["O", "4b", 0, 0.5, 0.0836], ["O", "4b", 0, 0.5, 0.2778]]}}, "values": {"formation_energy_eV_per_atom": -2.622, "energy_above_hull_meV_per_atom": 47, "band_gap_eV": 0.72, "gap_is_direct": true, "least_direct_gap_eV": 0.72, "density_g_per_cm3": 5.75, "volume_Å3_per_atom": 13.2, "magnetic_order": "antiferromagnetic", "kind_of_order_is_decided_in_this_method": true, "net_moment_μB_per_formula_unit": 0.0, "formation_energy_with_spin_orbit_eV_per_atom": -2.621, "band_gap_with_spin_orbit_eV": 0.72, "dimensions_of_bonding": 3, "is_polar": true, "nearest_neighbours_Å": {"Mn–O": 1.87, "Sn–O": 1.97, "Sr–O": 2.44}, "neighbours": {"Sr1": "9 O (1 at 2.44, 4 at 2.61 and 4 at 2.79 Å)", "Sr2": "12 O (4 at 2.71, 4 at 2.79 and 4 at 2.86 Å) [SrO₁₂ cuboctahedron]", "Sr3": "9 O (1 at 2.46, 4 at 2.73 and 4 at 2.80 Å)", "Mn": "6 O (1 at 1.87, 1 at 1.90 and 4 at 1.97 Å) [MnO₆ octahedron]", "Sn": "6 O (4 at 1.97, 1 at 2.08 and 1 at 2.09 Å) [SnO₆ octahedron]", "O1": "1 Mn at 1.87 Å and 5 Sr (1 at 2.46 and 4 at 2.79 Å)", "O2": "1 Mn at 1.90 Å, 1 Sn at 2.09 Å (Mn–O–Sn 180°) and 4 Sr at 2.79 Å", "O3": "1 Sn at 2.08 Å and 5 Sr (1 at 2.44 and 4 at 2.80 Å)", "O4": "2 Mn at 1.97 Å (178° apart) and 4 Sr (2 at 2.61 and 2 at 2.71 Å)", "O5": "2 Sn at 1.97 Å (179° apart) and 4 Sr (2 at 2.73 and 2 at 2.86 Å)"}, "shortest_distances_of_other_pairs_Å": {"Sr–Mn": 3.26, "Sr–Sn": 3.36, "Sr–Sr": 3.57, "Mn–Mn": 3.94, "Sn–Sn": 3.94, "Mn–Sn": 3.99}, "lowest_mixture_of_other_formulas": [{"formula": "Sr2MnO4", "space_group": "I4/mmm", "share_of_atoms": 0.583, "formation_energy_eV_per_atom": -2.74, "structure_is_from": "the Materials Project"}, {"formula": "SrSnO3", "space_group": "Pnma", "share_of_atoms": 0.417, "formation_energy_eV_per_atom": -2.571, "structure_is_from": "the Materials Project"}], "energy_above_that_mixture_meV_per_atom": 47}, "notes_on_the_results": {"notes": ["Through its 9 O, Sr1 shares faces with 5 Sr and 4 Mn, edges with 4 Sr, and corners with 8 Sr and 1 Sn. Through its 12 O, Sr2 shares faces with 6 Sr, 4 Mn and 4 Sn, and corners with 12 Sr. Through its 9 O, Sr3 shares faces with 5 Sr and 4 Sn, edges with 4 Sr, and corners with 8 Sr and 1 Mn. Through its 6 O, Mn shares faces with 8 Sr, and corners with 1 Sr, 4 Mn (Mn–O–Mn 178°) and 1 Sn. Through its 6 O, Sn shares faces with 8 Sr, and corners with 1 Sr, 1 Mn and 4 Sn (Sn–O–Sn 179°).", "Occupations of the d shells' natural orbitals, out of 1 for each spin, with U = 1.7 eV on Mn: Mn, majority 0.99 × 3, 0.50, 0.46 and minority 0.33, 0.28, 0.16 × 2, 0.14."]}, "run_times": {"relaxation_and_ground_state": ["r²SCAN+U single point, 13 runs (spin-polarised): from 16 s (12 atoms, 64 k-points) to 42 s (24 atoms, 50 k-points, light settings) on 4 vCPUs (AMD EPYC), summing to 5.9 min.", "r²SCAN+U single point, 7 runs (spin-polarised): from 15 s (24 atoms, 64 k-points, light settings) to 85 s (24 atoms, 400 k-points) on 16 vCPUs (AMD EPYC), summing to 3.4 min.", "r²SCAN+U search for the lowest filling of the orbitals (12 atoms, 25 k-points, spin-polarised, light settings): 15 s on 4 vCPUs (AMD EPYC).", "r²SCAN+U relaxation, 2 runs (spin-polarised): 38 s (24 atoms, 64 k-points, 6 steps) and 48 s (12 atoms, 256 k-points, 7 steps) on 16 vCPUs (AMD EPYC).", "r²SCAN+U single point (12 atoms, 128 k-points, light settings): 22 s on 4 vCPUs (AMD EPYC).", "r²SCAN+U single point with band energies, 3 runs (24 atoms, spin-polarised): from 23 s (48 k-points, bands at 14 k-points) to 98 s (400 k-points, bands at 79 k-points) on 16 vCPUs (AMD EPYC), summing to 3.5 min.", "r²SCAN+U+SOC single point with band energies (24 atoms, 48 k-points, bands at 14 k-points): 2.5 min on 16 vCPUs (AMD EPYC).", "Together these used 3.3 vCPU-hours."]}}